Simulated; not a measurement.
{"formula": "MgZn4O5", "space_group": "P3m1", "property": "Seebeck coefficient against doping and temperature", "of": {"carriers": "electrons"}, "method": {"name": "Boltzmann equation at a constant relaxation time, on r²SCAN's bands with spin–orbit coupling", "program": "The DFT code and BoltzTraP2 26.3.1", "known_error": "In our only tests with gaps over 1 eV in r²SCAN, on three oxides and TiCoSb, whose gaps reach 2.2 eV, it fell short of all 14 measured coefficients, typically by a third. Our checks add no k-points between the lines that a note describes, so a value can occasionally be off by several times what they show, above all where many bands cross near an edge, as in a supercell."}, "notes": ["Each mass is that of one parabolic band with as many electrons and the same conductivity or Seebeck coefficient.", "The values without an axis are for grains of all orientations side by side.", "While one sign of carrier conducts, the coefficient depends on how the relaxation time changes with energy, and not on its length. The second set of values has scattering in proportion to the density of states, which in doped crystals missed measurements by more, nearly always falling short, and sometimes had the wrong sign.", "The highest power factor is sought among the dopings of 10¹⁷ to 10²¹ per cm³ that give the coefficient the carriers' own sign, and leave the Fermi level within 0.5 eV of the gap.", "Doping only moves the Fermi level in the static crystal's bands, which is crude at 10²¹ per cm³. Phonon drag and polarons are left out, and whether the crystal can be so doped or so heated isn't calculated.", "The remaining notes are on the crystal's structure and ground state.", "The gap of an oxide of Zn, Cd, In or tetravalent Sn in r²SCAN is often half the real one."], "caution": "Some of these results are doubtful; see the notes after them.", "structure": {"cell": {"a": 3.245, "c": 25.895}, "sites": [["Mg", "1a", 0, 0, 0], ["Mg", "1a", 0, 0, 0.1993], ["Zn", "1a", 0, 0, 0.3981], ["Zn", "1a", 0, 0, 0.5985], ["Zn", "1a", 0, 0, 0.799], ["Zn", "1b", "1/3", "2/3", 0.0984], ["Zn", "1b", "1/3", "2/3", 0.2978], ["Zn", "1b", "1/3", "2/3", 0.4983], ["Zn", "1b", "1/3", "2/3", 0.6988], ["Zn", "1b", "1/3", "2/3", 0.8992], ["O", "1a", 0, 0, 0.1229], ["O", "1a", 0, 0, 0.3215], ["O", "1a", 0, 0, 0.522], ["O", "1a", 0, 0, 0.7224], ["O", "1a", 0, 0, 0.9235], ["O", "1b", "1/3", "2/3", 0.0221], ["O", "1b", "1/3", "2/3", 0.2214], ["O", "1b", "1/3", "2/3", 0.4218], ["O", "1b", "1/3", "2/3", 0.6222], ["O", "1b", "1/3", "2/3", 0.8227]], "relaxed_in": "r²SCAN", "starting_structure": "a calculated one from the Materials Project"}, "values": {"net_doping_per_cm3": [1e+18, 1e+19, 1e+20, 1e+21], "seebeck_coefficient_microvolt_per_K": {"300 K": [-326, -146, -28, null], "600 K": [-408, -216, -58, null], "900 K": [-454, -258, -88, null]}, "seebeck_coefficient_with_scattering_by_density_of_states_microvolt_per_K": {"300 K": [-276, -107, -22, null], "600 K": [-370, -184, -43, null], "900 K": [-422, -229, -61, null]}, "seebeck_coefficient_by_axis_microvolt_per_K": {"a": {"300 K": [-334, -154, -29, null], "600 K": [-417, -224, -59, null], "900 K": [-461, -264, -88, null]}, "c": {"300 K": [-290, -98, 10, null], "600 K": [-348, -150, -17, null], "900 K": [-388, -192, -90, null]}}, "conductivity_over_relaxation_time_1e18_per_ohm_m_s": {"300 K": [0.095, 0.89, 6.5, null], "600 K": [0.083, 0.8, 6.4, null], "900 K": [0.076, 0.74, 6.3, null]}, "conductivity_over_relaxation_time_by_axis_1e18_per_ohm_m_s": {"a": {"300 K": [0.12, 1.1, 9.5, null], "600 K": [0.11, 1.1, 9.3, null], "900 K": [0.1, 1.0, 9.1, null]}, "c": {"300 K": [0.054, 0.42, 0.61, null], "600 K": [0.032, 0.27, 0.64, null], "900 K": [0.022, 0.19, 0.74, null]}}, "undoped_seebeck_coefficient_microvolt_per_K": {"900 K": -630}, "undoped_seebeck_coefficient_with_scattering_by_density_of_states_microvolt_per_K": {"900 K": -818}, "undoped_seebeck_coefficient_by_axis_microvolt_per_K": {"a": {"900 K": -615}, "c": {"900 K": -783}}, "undoped_conductivity_over_relaxation_time_1e18_per_ohm_m_s": {"900 K": 0.00077}, "undoped_conductivity_over_relaxation_time_by_axis_1e18_per_ohm_m_s": {"a": {"900 K": 0.0011}, "c": {"900 K": 0.0002}}, "undoped_carriers_of_each_sign_per_cm3": {"900 K": 8900000000000000.0}, "fermi_level_above_the_conduction_band_bottom_eV": {"300 K": [-0.03, 0.05, 0.27, null], "600 K": [-0.12, 0.01, 0.27, null], "900 K": [-0.23, -0.04, 0.26, null]}, "conductivity_mass_in_electron_masses": {"300 K": [0.3, 0.32, 0.43, null], "600 K": [0.34, 0.35, 0.44, null], "900 K": [0.37, 0.38, 0.45, null]}, "seebeck_mass_in_electron_masses": {"300 K": [0.27, 0.27, 0.2, null], "600 K": [0.26, 0.25, 0.21, null], "900 K": [0.24, 0.24, 0.22, null]}, "highest_power_factor_over_relaxation_time_1e10_W_per_m_K2_s": {"300 K": 1.9, "600 K": 4.0, "900 K": 6.1}, "doping_at_that_power_factor_per_cm3": {"300 K": 1e+19, "600 K": 2e+19, "900 K": 3e+19}, "seebeck_coefficient_at_that_power_factor_microvolt_per_K": {"300 K": -148, "600 K": -164, "900 K": -166}, "gap_of_these_bands_eV": 1.44}, "ground_state": {"method": "r²SCAN", "program": "dft", "energy_above_hull_meV_per_atom": 22, "magnetic_order": "none"}, "notes_on_the_results": {"notes": ["The bands have a gap of 1.44 eV, against a gap of 1.46 eV without spin–orbit coupling.", "The sums count the calculated bands' states within 1.2 eV of the band edges, with BoltzTraP2's limit on the Fermi function's argument (fd._FD_XMAX) set to 60. For the second set, our script finds the mean squared velocity at each energy in bins of 0.005 meV, on up to eight randomly shifted k-meshes.", "BoltzTraP2 interpolated the bands from 300 k-points that symmetry leaves distinct, and misses further points near the edges by about 1 meV. The crystal's lattice planes lie up to 25.9 Å apart, so each k-point near a band edge was put on a line of 16 across the zone, at right angles to those planes. As a check, the sums were repeated with lines of half as many, and with a Fourier series that is smoother from one line to the next, each time with other random shifts. That changes the given tables of Seebeck coefficients and conductivities by 1% or less, with a coefficient's size taken as at least 86 μV/K and at most 500.", "The undoped values hang on the gap, and the coefficient above all on the assumption that electrons and holes have the same relaxation time. At 900 K they hold only for a perfect crystal, since a real one's defects can outnumber so few carriers. At 300 and 600 K so few carriers cross the gap that they aren't given.", "A null Seebeck coefficient at one doping is where the Fermi level would lie over 0.5 eV beyond the gap, which wasn't calculated."]}, "run_times": {"this_property": ["r²SCAN+SOC single point with band energies, 5 runs (20 atoms, 49 k-points): from 17 s (bands at 12 k-points) to 2.3 min (bands at 129 k-points) on 16 vCPUs, summing to 5.7 min.", "BoltzTraP2, band interpolation and Boltzmann transport, 3 runs (20 atoms, 44 bands): from 69 s (160 irreducible k-points) to 3.1 min (300 irreducible k-points) on 4 vCPUs (AMD EPYC), summing to 6.1 min.", "Together these used 1.9 vCPU-hours."]}}